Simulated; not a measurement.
{"formula": "AgHfO(AsO4)", "space_group": "C2/c", "property": "point defect", "of": {"defect": "O vacancy", "site": ["O", "4e", 0, 0.0709, 0.25]}, "method": {"name": "r²SCAN supercell at one k-point, searched from several starting structures in PBEsol, corrected for its size, and set against HSE06's band edges", "program": "VASP 6.6.1, with our DFT code for the band edges and the permittivity, and pydefect 0.10.1 for the correction", "known_error": "Seven anion vacancies' levels were 0.6 eV from measured ones on average; formation energies were 0.5 eV off for Schottky and Frenkel pairs, nearly all in halides, and a like calculation of neutral oxygen vacancies was 0.8 eV off."}, "notes": ["Charges from +2 to 0 were calculated, in a supercell of 80 atoms whose images lie 10.7 Å apart. There, at one mean-value k-point, away from Γ, VASP relaxed nine defect structures with PBEsol, and then, with r²SCAN, the best at each charge that the defect held. A relaxation stops, often at its first step in the second functional, once it is predicted to gain under 4 meV more in the first or 8 meV in the second, and that gain is counted. One that runs out of steps may have up to 50 meV left. The size correction (after Kumagai and Oba) uses a static permittivity of 11.1 to 19.3 by axis. Of three sites it is on the one that is lowest at a charge of +2, by 0.45 and 0.46 eV in PBEsol. Its other charges were started only there, and on another site its levels may differ.", "The remaining notes are on the crystal's structure and ground state.", "r²SCAN puts Cu's and Ag's filled d levels too high, so such a compound's gap is typically 0.8 to 1.5 eV too narrow, and can close."], "caution": "Some of these results are doubtful; see the notes after them.", "values": {"host_band_gap_eV": 3.71, "stable_charges": [2, 1, 0], "further_charges_may_be_stable": true, "transition_levels": [{"charges": "+2/+1", "above_valence_band_eV": 2.56, "below_conduction_band_eV": 1.16}, {"charges": "+1/0", "above_valence_band_eV": 2.67, "below_conduction_band_eV": 1.05}], "formation_energy_with_fermi_level_at_valence_band_top_eV": {"+2": -0.88, "+1": 1.68, "0": 4.35}, "formation_energy_with_fermi_level_in_mid_gap_eV": 2.84, "growth_for_these_energies": {"chemical_potentials_from_elements_at_0_K_eV": {"O": -0.84}, "in_equilibrium_with": ["the phases into which the crystal would decompose, in its place", "elemental Ag", "solid HfO₂ from the Materials Project", "solid Hf₂O(AsO₄)₂ (structure by analogy)", "solid Ag₃AsO₄ (structure by analogy)"]}, "unpaired_electrons": {"+2": 0, "+1": 1, "0": 0}, "capture_of_a_carrier": {"charge_before": 1, "captures": "hole", "zero_phonon_line_eV": 2.56, "relaxation_energy_eV": 1.17, "mean_phonon_energy_meV": 43, "huang_rhys_factor": null, "classical_barrier_to_nonradiative_capture_eV": 0.41, "emission_peak_if_radiative_eV": 1.38, "emission_width_at_300_K_eV": 0.64}}, "structure": {"cell": {"a": 7.156, "b": 8.985, "c": 7.628, "beta": 115.67}, "sites": [["Ag", "4e", 0, 0.3226, 0.25], ["Hf", "4a", 0, 0, 0], ["As", "4e", 0, 0.6762, 0.25], ["O", "4e", 0, 0.0709, 0.25], ["O", "8f", 0.0878, 0.2169, 0.6196], ["O", "8f", 0.1858, 0.4387, 0.9025]], "relaxed_in": "r²SCAN", "starting_structure": "a calculated one from the Alexandria database"}, "ground_state": {"method": "r²SCAN", "program": "our DFT code", "energy_above_hull_meV_per_atom": 22, "magnetic_order": "none"}, "notes_on_the_results": {"notes": ["The perfect crystal gains by a distortion that a defect or a carrier set off in another calculation, so it is probably unstable at 0 K, and these numbers are for the undistorted form.", "Aligned by the mean electrostatic potential, HSE06's valence-band top lies 0.84 eV below r²SCAN's, and its conduction-band bottom 0.45 eV above r²SCAN's, whose gap is 2.43 eV with the supercell's settings. These values leave out spin–orbit coupling, which narrows the ground state's gap by 0.05 eV. Unless it is said below, a deep level stays put while those edges move, so its depth changes by that edge's shift.", "At a charge of +2, its 2 nearest Hf (at first 2.01 Å away) move about 0.35 Å outwards, and its nearest Ag (at first 2.26 Å away) moves about 0.1 Å inwards. At a charge of +1, with one unpaired electron and 35% of the atoms' spin on one Ag, its 2 nearest Hf (at first 2.01 Å away) move about 0.2 Å outwards, and its nearest Ag (at first 2.26 Å away) moves about 0.65 Å inwards. At a charge of 0, one Ag atom nearby moves 1.0 Å towards the site, and then has 6 O at 2.71 to 3.25 Å and 2 Hf at 2.81 Å.", "By these energies the crystal can't form from O₂ at 1000 K and 1 bar (−1.10 eV for O), so, of the growths that its competing phases allow, the one that needs the least of that gas is taken, whether or not it is the best. These energies put the crystal 22 meV per atom above its competing phases of other formulas, which is within the functional's error, so it is taken as level with them, which narrows the chemical potentials' range or fixes them.", "At a charge of +1 the defect can capture a hole from the valence-band top, which frees 2.56 eV. The atoms then move, by 7.2 amu^½ Å in mass-weighted distance, and give 1.17 eV to phonons, so the emission peaks at 1.38 eV. Of that relaxation, 0.38 eV is the correction for the cell's size, mostly for the ions' polarisation beyond it. The motion and its forces are only those within the cell. By the forces that set off that motion, the phonons' mean energy is 43 meV, and so the Huang–Rhys factor is 27. That makes the band 0.53 eV wide at half its height in the cold, and 0.64 eV at 300 K. The two states' parabolas cross 0.41 eV up, which is the classical barrier to capture without light. Any error in HSE06's gap passes into these energies. Stiff modes rule the phonons' mean energy, and far softer ones the atoms' motion, so that Huang–Rhys factor can't be trusted. In our tests in GaN, this method's emission peaks were 0.15 to 0.9 eV too low.", "No run was made at a negative charge, since the search stops where PBEsol shows no level of the defect's own for more electrons, so such a state isn't ruled out.", "With the Fermi level less than 0.44 eV above the valence-band top its energy is below zero, so it would form until it had pushed the Fermi level back.", "The charge +1 is stable by only 0.06 eV, which is within this method's error, so it may not be stable at all. Only the nearest neighbours are listed, so longer bonds may be left out. HSE06 often makes so wide a gap too narrow, by a few tenths of an eV or, in the widest, by over 2 eV, so levels may lie further from one edge or both than is given, and one just inside the true gap may be missed. The edges' error also passes into the formation energies of charged states, and of those with a shallow or localised carrier."]}, "run_times": {"this_property": ["Our DFT code, r²SCAN single point (16 atoms, 45 k-points): 16 s on 4 vCPUs (Intel Xeon).", "Our DFT code, HSE06 single point (16 atoms, 45 k-points): 82 s on 16 vCPUs (Intel Xeon).", "Our DFT code, r²SCAN single point with band energies (16 atoms, 100 k-points, bands at 4 k-points): 27 s on 4 vCPUs (Intel Xeon).", "Our DFT code, r²SCAN DFPT Γ-point phonons, permittivity and Born charges with their ground state (16 atoms, 84 k-points, further k-points of its own for the field's response): 2.4 min on 16 vCPUs (Intel Xeon).", "pydefect, finite-size charge corrections, 11 runs: 1 to 3 s each on 4 vCPUs, summing to 24 s.", "Its runs, timed or not, include those on the perfect crystal, and any on an element, but not those behind its hull of competing phases."]}}